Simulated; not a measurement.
{"formula": "FeSi2", "space_group": "Cmce", "property": "relaxed structure and ground state", "method": {"name": "PBE0", "program": "dft", "in_general": "The crystal is relaxed with density functional theory in a plane-wave PAW code, using PBE0, a hybrid functional with a quarter of exact exchange, with spin. DFT starts from a learned potential's guess (PET-MAD or PET-OMat) where that lies near the starting structure, and from the starting structure too where the guess goes far. A few collinear magnetic orders are tried wherever a moment survives, and the relaxation keeps the starting symmetry unless such an order lowers it. All this is at 0 K, for perfectly ordered crystals, without zero-point energy, spin–orbit coupling, a Hubbard U or long-range dispersion forces. Here r²SCAN relaxes each crystal first and searches its magnetic orders. PBE0 then relaxes it again on a coarser k-mesh, and its energy is corrected to the usual mesh by the change that r²SCAN shows between the two. In HSE06, where we tested it, that leaves an error of about 2 meV per atom in an insulator, and up to 20 in a metal. Where both functionals give a crystal no moments and a gap of over 0.15 eV, and r²SCAN shows that the coarser mesh displaces its structure, that is corrected in the same way.", "caveats": ["Here k is in the reciprocal axes of the conventional cell. PBE0 is meant for wide gaps. In our tests, those that it put under 5 eV were 0.5 eV too wide on average, though ZnO's and AgCl's were a little too narrow.", "If this gap lies between the filled and the empty d levels of Fe, a hybrid may overstate it, since in pyrite HSE06 sets such levels over 1 eV farther apart than GW does (Zhang and Jiang, 2021, Front. Chem. 9, 747972)."]}, "values": {"volume_Å3_per_atom": 12.02, "density_g_per_cm3": 5.16, "formation_energy_eV_per_atom": -0.09, "band_gap_eV": 2.33, "least_direct_gap_eV": 2.44, "magnetic_order": "none"}, "structure": {"cell": {"a": 9.77, "b": 7.647, "c": 7.724}, "sites": [["Fe", "8d", 0.2158, 0, 0], ["Fe", "8f", 0, 0.1928, 0.1847], ["Si", "16g", 0.1269, 0.044, 0.727], ["Si", "16g", 0.1284, 0.2267, 0.4493]], "relaxed_in": "PBE0", "starting_structure": "a measured one from the Crystallography Open Database", "before_relaxation": {"space_group": "Cmce", "cell": {"a": 9.863, "b": 7.791, "c": 7.833}, "sites": [["Fe", "8d", 0.2146, 0, 0], ["Fe", "8f", 0, 0.1914, 0.1851], ["Si", "16g", 0.1273, 0.045, 0.7261], ["Si", "16g", 0.1282, 0.2254, 0.4488]]}}, "measured": ["Measured at an unlisted temperature: a = 9.863 Å, b = 7.791 Å and c = 7.833 Å (Dusausoy et al., Acta Crystallographica B 27, 1209, 1971; COD 2106045). The relaxed volume is 4.1% smaller. In the measured cell, the relaxed fractional coordinates put every atom within 0.02 Å of its measured place."], "notes_on_the_results": {"notes": ["Relaxed FeSi₂: space group Cmce, 24 atoms in the primitive cell, 12.02 Å³ per atom, 5.16 g/cm³", "Neighbours: Fe1 has 8 Si at 2.29 to 2.36 Å and 2 Fe at 2.94 Å. Fe2 has 8 Si at 2.29 to 2.41 Å and 2 Fe at 2.94 Å. Si1 has 4 Fe (2 at 2.30, 1 at 2.36 and 1 at 2.39 Å) and 5 Si at 2.43 to 2.56 Å. Si2 has 4 Fe (2 at 2.29, 1 at 2.34 and 1 at 2.41 Å) and 5 Si at 2.45 to 2.56 Å.", "Formation energy: −0.090 eV per atom, from ferromagnetic bcc Fe (space group Im-3m) and Si (space group Fd-3m).", "Magnetism: no moments. No lower state with moments came from a search in r²SCAN, or from a start with high spins in PBE0.", "r²SCAN had relaxed the crystal to 12.22 Å³ per atom.", "Band gap (PBE0): 2.33 eV, indirect, from the zone-boundary point k = (1, 0, 0) to the zone-boundary point k = (0, 0, 0.5). The least direct gap is 2.44 eV, at the zone-boundary point k = (1, 0, 0). If this gap lies between the filled and the empty d levels of Fe, a hybrid may overstate it, since in pyrite HSE06 sets such levels over 1 eV farther apart than GW does (Zhang and Jiang, 2021, Front. Chem. 9, 747972). On this structure r²SCAN's gap is 1.01 eV, from the zone-boundary point k = (1, 0, 0) to a point near k = (0, 0, 0.33), and its least direct gap is 1.09 eV. Here k is in the reciprocal axes of the conventional cell. PBE0 is meant for wide gaps. In our tests, those that it put under 5 eV were 0.5 eV too wide on average, though ZnO's and AgCl's were a little too narrow."]}, "run_times": {"this_calculation": ["r²SCAN single point, 6 runs (24 atoms): from 10 s (32 k-points) to 75 s (128 k-points) on 4 vCPUs, summing to 2.7 min.", "r²SCAN relaxation (24 atoms, 36 k-points, 6 steps): 15 s on 4 vCPUs (Intel Xeon 6975P-C).", "PBE0 single point (24 atoms, 32 k-points): 33 s on 16 vCPUs (AMD EPYC).", "PBE0 single point, 2 runs (24 atoms, 32 k-points, spin-polarised): 6.6 to 7.0 min each on 16 vCPUs (AMD EPYC).", "PBE0 relaxation, 3 runs (24 atoms, 32 k-points): from 85 s (5 steps) to 12 min (spin-polarised, 8 steps) on 16 vCPUs, summing to 20 min.", "r²SCAN single point with band energies (24 atoms, 36 k-points, bands at 53 k-points): 11 s on 16 vCPUs (AMD EPYC).", "r²SCAN single point with band energies (24 atoms, 36 k-points, bands at 12 k-points): 11 s on 4 vCPUs (AMD EPYC).", "PBE0 single point with band energies (24 atoms, 64 k-points, bands at 4 k-points): 62 s on 16 vCPUs (AMD EPYC).", "Together these used 9.6 vCPU-hours."]}}